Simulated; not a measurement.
{"material": "NbIr on c-BN(001)", "family": "contacts to nitride semiconductors", "design": {"semiconductor": "c-BN", "face": "(001)", "contact": "NbIr"}, "name": "NbIr on c-BN(001)", "semiconductor": "c-BN", "semiconductor_face": "(001)", "contact": "NbIr", "contact_structure": "relaxed from COD 2310164", "contact_space_group": "P4/mmm", "spin": "none, so any magnetic order is left out", "terminating_element": null, "segregated_element": null, "method": "Periodic cells of alternating semiconductor and contact, each with two interfaces and its own orientation of the contact, which takes the strain. The learned potential PET-MAD chose each cell's endings and arrangement. Our DFT code then relaxed all but the semiconductor's middle in r²SCAN (PAW, 480 eV). A barrier joins r²SCAN's Fermi level to the bulk's HSE06 band edges through the electrostatic potential in that middle, with spin–orbit coupling in the valence edge. It and the interface energy are means of the cell's two interfaces. The interface energy is against the bulk semiconductor and the strained contact, whose strain energy is the learned potential's, at the chemical potentials given, which are in the middle of any range that is left free, and against the pure element for any added atoms. That with no reservoir has each cell at the potentials that favour it least, of those that the two crystals allow. A relaxation has settled once its forces are under 0.12 eV/Å and the next step promises under 0.03 eV, or once they are under 0.35 eV/Å and two steps have gained under 0.03 eV.", "check_against_measurements": {"summary": "This method failed its comparison with measurements on such contacts. Against published electron barriers of 13 contacts on GaN and AlN, it was 1.16 eV off (root mean square), though studies of n-type and p-type layers differ by more than that among themselves. Within one study, the difference between two contacts was 1.00 eV off, which is worse than the 0.42 eV of predicting none. AlGaN₂, BN, most compounds and interface energies are unchecked. That comparison came before the search was made to favour stoichiometric faces, and a rerun of most of its cases was still worse than predicting none. The calculated gaps of GaN and AlN are 3.15 and 5.61 eV, against a measured 3.43 (Liu et al., MRS Proceedings) and 6.02 (Physical Review B 82, 075208, 2010). So these values are this method's, and aren't known to be a real contact's.", "properties": {}}, "notes": ["every interface is clean and at 0 K; the search lets the outer 3 to 4 Å of each crystal mix, which for a reactive metal can take up most or all of the contact, as that may be only 11 Å thick", "the search is short and can miss the lowest arrangement, and the barriers have no image lowering or band bending", "the k-mesh is shifted to leave out the zone's centre, so states at a band's very edge aren't sampled; a negative barrier means that the Fermi level lies in the band, and its size is rough", "VASP supplied the band edges' small steps from the k-mesh to the true extrema, and the spin–orbit shift", "in choosing the cells, any more or less N than a stoichiometric face has was priced at whichever end of the semiconductor's range of chemical potentials favours it least"], "electron_barrier_eV": 3.27, "hole_barrier_eV": 2.51, "hse06_band_gap_eV": 5.78, "interface_energy_J_per_m2": 3.8, "interface_energy_with_no_reservoir_J_per_m2": 4.25, "values_are": "means over the cells", "cells_without_a_result": 0, "barrier_standard_error_eV": 0.34, "barrier_standard_error_is": "from these cells' scatter", "chemical_potentials_against_the_elements_eV": {"B": -1.32, "N": -1.32, "Nb": -0.59, "Ir": -0.59}, "cells": [{"contact_face": "(001)", "contact_strains_percent": [-0.1, -0.1], "area_angstrom2": 32.6, "formula": "B45Ir12N46Nb16", "electron_barrier_eV": 2.93, "hole_barrier_eV": 2.85, "interface_energy_J_per_m2": 3.72, "k_mesh": [6, 6, 1], "largest_force_eV_per_angstrom": 0.323, "relaxation_settled": true, "thickest_mixed_layer_angstrom": 0.0, "contact_atoms": 28, "contact_atoms_over_3.6_angstrom_from_the_semiconductors": 14, "structure_from_the_learned_potential": {"lattice_angstrom": [[2.555, 5.11, 0.0], [-5.11, 2.555, 0.0], [1.117, 2.332, 30.643]], "species": ["Ir", "Ir", "Ir", "Ir", "Nb", "Nb", "Nb", "Nb", "N", "N", "N", "B", "B", "B", "B", "B", "N", "N", "N", "N", "N", "B", "B", "B", "B", "B", "N", "N", "N", "N", "N", "B", "B", "B", "B", "B", "N", "N", "N", "N", "N", "B", "B", "B", "B", "B", "N", "N", "N", "N", "N", "B", "B", "B", "B", "B", "N", "N", "N", "N", "N", "B", "B", "B", "B", "B", "N", "N", "N", "N", "N", "B", "B", "B", "B", "B", "N", "N", "N", "N", "N", "B", "B", "B", "B", "B", "N", "N", "N", "N", "N", "B", "B", "B", "B", "B", "N", "N", "N", "Nb", "Nb", "Nb", "Nb", "Ir", "Ir", "Ir", "Ir", "Nb", "Nb", "Nb", "Nb", "Ir", "Ir", "Ir", "Ir", "Nb", "Nb", "Nb", "Nb"], "cartesian_positions_angstrom": [[-1.954, 5.929, -11.51], [-3.148, 3.43, -11.435], [-0.641, 2.104, -11.391], [0.531, 4.61, -11.379], [-5.016, 2.587, -9.777], [-2.392, 1.406, -9.487], [-1.492, 4.236, -9.43], [1.062, 2.817, -9.248], [1.297, 4.968, -8.141], [-3.779, 2.614, -8.115], [-1.188, 2.64, -8.093], [-2.512, 7.646, -7.23], [-2.699, 5.096, -7.228], [-2.539, 2.599, -7.22], [0.134, 5.095, -7.224], [-0.024, 2.56, -7.134], [-2.539, 1.276, -6.34], [-2.542, 6.36, -6.342], [-2.555, 3.858, -6.312], [0.008, 1.264, -6.304], [-0.007, 3.852, -6.298], [-1.265, 6.367, -5.422], [1.283, 3.837, -5.403], [-1.28, 3.849, -5.402], [-1.269, 1.277, -5.401], [-3.831, 3.832, -5.396], [1.285, 5.108, -4.51], [-1.281, 2.561, -4.512], [-3.83, 2.544, -4.513], [1.274, 2.562, -4.511], [-1.274, 5.107, -4.505], [0.005, 5.109, -3.603], [-2.55, 2.554, -3.608], [-2.555, 5.112, -3.605], [0.002, -0.004, -3.606], [-0.002, 2.56, -3.608], [0.0, 6.387, -2.71], [-2.555, 3.832, -2.71], [-2.555, 6.387, -2.71], [0.0, 1.278, -2.71], [0.0, 3.832, -2.71], [1.278, 3.832, -1.807], [-1.278, 1.278, -1.807], [-1.278, 3.832, -1.807], [-1.278, 6.387, -1.807], [-3.832, 3.832, -1.807], [1.278, 5.11, -0.903], [-1.278, 2.555, -0.903], [-1.278, 5.11, -0.903], [-3.832, 2.555, -0.903], [-3.832, 5.11, -0.903], [-2.555, 5.11, 0.0], [0.0, 0.0, 0.0], [0.0, 2.555, 0.0], [0.0, 5.11, 0.0], [-2.555, 2.555, 0.0], [-2.555, 6.387, 0.903], [0.0, 1.278, 0.903], [0.0, 3.832, 0.903], [0.0, 6.387, 0.903], [-2.555, 3.832, 0.903], [-1.278, 3.832, 1.807], [-1.278, 6.387, 1.807], [-3.832, 3.832, 1.807], [1.278, 3.832, 1.807], [-1.278, 1.278, 1.807], [-1.278, 5.11, 2.71], [-3.832, 2.555, 2.71], [-3.832, 5.11, 2.71], [1.278, 5.11, 2.71], [-1.278, 2.555, 2.71], [0.003, 2.556, 3.608], [-0.0, 5.107, 3.605], [-2.556, 2.55, 3.602], [-2.555, 5.11, 3.598], [0.001, 0.003, 3.604], [-0.002, 6.383, 4.505], [-2.55, 6.39, 4.5], [-2.56, 3.832, 4.497], [-0.003, 3.828, 4.51], [0.012, 1.279, 4.511], [-1.278, 6.389, 5.393], [1.285, 3.838, 5.397], [-1.297, 3.82, 5.391], [-1.274, 1.268, 5.392], [-3.813, 3.842, 5.419], [-1.293, 5.097, 6.289], [1.293, 5.114, 6.302], [-1.304, 2.547, 6.304], [1.284, 2.567, 6.333], [-3.801, 2.562, 6.336], [-0.0, 5.076, 7.128], [-2.539, 5.227, 7.218], [-0.04, 2.57, 7.203], [-2.538, 2.403, 7.221], [0.021, 0.029, 7.22], [-0.091, 3.913, 8.087], [-0.056, 1.325, 8.094], [-2.407, 6.393, 8.13], [-0.264, 6.154, 9.235], [-1.692, 3.61, 9.414], [1.138, 2.719, 9.478], [-0.028, 0.088, 9.763], [-2.056, 5.636, 11.372], [0.451, 4.465, 11.385], [-0.881, 1.953, 11.425], [-3.375, 3.15, 11.502], [2.358, 5.068, 13.355], [-0.189, 6.35, 13.404], [1.087, 2.526, 13.339], [-1.459, 3.804, 13.425], [-0.815, 1.883, 15.317], [-3.391, 3.173, 15.318], [0.455, 4.424, 15.318], [-2.122, 5.713, 15.319], [2.361, 5.074, 17.243], [-0.187, 6.344, 17.202], [1.081, 2.526, 17.287], [-1.463, 3.796, 17.28]]}, "structure_relaxed_in_r2scan": {"lattice_angstrom": [[2.555, 5.11, 0.0], [-5.11, 2.555, 0.0], [1.083, 2.198, 30.526]], "species": ["Ir", "Ir", "Ir", "Ir", "Nb", "Nb", "Nb", "Nb", "N", "N", "N", "B", "B", "B", "B", "B", "N", "N", "N", "N", "N", "B", "B", "B", "B", "B", "N", "N", "N", "N", "N", "B", "B", "B", "B", "B", "N", "N", "N", "N", "N", "B", "B", "B", "B", "B", "N", "N", "N", "N", "N", "B", "B", "B", "B", "B", "N", "N", "N", "N", "N", "B", "B", "B", "B", "B", "N", "N", "N", "N", "N", "B", "B", "B", "B", "B", "N", "N", "N", "N", "N", "B", "B", "B", "B", "B", "N", "N", "N", "N", "N", "B", "B", "B", "B", "B", "N", "N", "N", "Nb", "Nb", "Nb", "Nb", "Ir", "Ir", "Ir", "Ir", "Nb", "Nb", "Nb", "Nb", "Ir", "Ir", "Ir", "Ir", "Nb", "Nb", "Nb", "Nb"], "cartesian_positions_angstrom": [[-2.012, 5.995, -11.369], [-3.245, 3.488, -11.377], [-0.718, 2.171, -11.388], [0.509, 4.694, -11.363], [-5.068, 2.716, -9.747], [-2.451, 1.472, -9.549], [-1.458, 4.163, -9.544], [1.052, 2.856, -9.341], [1.25, 4.977, -8.141], [-3.787, 2.579, -8.113], [-1.179, 2.651, -8.099], [-2.511, 7.643, -7.235], [-2.735, 5.104, -7.242], [-2.533, 2.596, -7.231], [0.149, 5.092, -7.182], [-0.014, 2.559, -7.149], [-2.54, 1.271, -6.336], [-2.556, 6.364, -6.344], [-2.567, 3.854, -6.323], [0.001, 1.265, -6.307], [-0.0, 3.851, -6.295], [-1.273, 6.369, -5.438], [1.286, 3.838, -5.402], [-1.286, 3.853, -5.422], [-1.273, 1.278, -5.41], [-3.836, 3.825, -5.41], [1.281, 5.112, -4.509], [-1.276, 2.565, -4.521], [-3.832, 2.544, -4.522], [1.276, 2.557, -4.513], [-1.277, 5.11, -4.52], [-0.003, 5.111, -3.61], [-2.553, 2.552, -3.617], [-2.552, 5.112, -3.612], [0.002, -0.002, -3.611], [0.0, 2.557, -3.61], [0.0, 6.387, -2.71], [-2.555, 3.832, -2.71], [-2.555, 6.387, -2.71], [0.0, 1.278, -2.71], [0.0, 3.832, -2.71], [1.278, 3.832, -1.807], [-1.278, 1.278, -1.807], [-1.278, 3.832, -1.807], [-1.278, 6.387, -1.807], [-3.832, 3.832, -1.807], [1.278, 5.11, -0.903], [-1.278, 2.555, -0.903], [-1.278, 5.11, -0.903], [-3.832, 2.555, -0.903], [-3.832, 5.11, -0.903], [-2.555, 5.11, 0.0], [0.0, 0.0, 0.0], [0.0, 2.555, 0.0], [0.0, 5.11, 0.0], [-2.555, 2.555, 0.0], [-2.555, 6.387, 0.903], [0.0, 1.278, 0.903], [0.0, 3.832, 0.903], [0.0, 6.387, 0.903], [-2.555, 3.832, 0.903], [-1.278, 3.832, 1.807], [-1.278, 6.387, 1.807], [-3.832, 3.832, 1.807], [1.278, 3.832, 1.807], [-1.278, 1.278, 1.807], [-1.278, 5.11, 2.71], [-3.832, 2.555, 2.71], [-3.832, 5.11, 2.71], [1.278, 5.11, 2.71], [-1.278, 2.555, 2.71], [0.003, 2.55, 3.614], [-0.002, 5.102, 3.607], [-2.557, 2.556, 3.613], [-2.555, 5.106, 3.608], [0.002, 0.003, 3.608], [-0.004, 6.378, 4.507], [-2.56, 6.392, 4.506], [-2.556, 3.834, 4.519], [-0.017, 3.826, 4.518], [0.011, 1.275, 4.523], [-1.284, 6.394, 5.4], [1.272, 3.835, 5.406], [-1.302, 3.819, 5.425], [-1.273, 1.267, 5.405], [-3.813, 3.832, 5.437], [-1.3, 5.108, 6.296], [1.287, 5.107, 6.306], [-1.304, 2.532, 6.319], [1.277, 2.568, 6.332], [-3.812, 2.552, 6.342], [-0.007, 5.093, 7.146], [-2.544, 5.248, 7.178], [-0.048, 2.577, 7.227], [-2.553, 2.371, 7.24], [0.02, 0.033, 7.232], [-0.105, 3.928, 8.096], [-0.04, 1.317, 8.104], [-2.431, 6.348, 8.139], [-0.308, 6.161, 9.337], [-1.623, 3.658, 9.538], [1.064, 2.661, 9.546], [-0.169, 0.042, 9.745], [-2.152, 5.619, 11.356], [0.367, 4.39, 11.386], [-0.952, 1.864, 11.368], [-3.452, 3.102, 11.365], [2.282, 5.017, 13.37], [-0.3, 6.309, 13.361], [1.0, 2.462, 13.351], [-1.57, 3.757, 13.387], [-0.911, 1.827, 15.245], [-3.47, 3.11, 15.262], [0.35, 4.384, 15.261], [-2.208, 5.671, 15.278], [2.281, 5.042, 17.16], [-0.272, 6.313, 17.128], [0.984, 2.46, 17.16], [-1.564, 3.744, 17.176]]}}, {"contact_face": "(110)", "contact_strains_percent": [4.3, -0.1], "area_angstrom2": 32.6, "formula": "B40Ir14N40Nb14", "electron_barrier_eV": 3.6, "hole_barrier_eV": 2.18, "interface_energy_J_per_m2": 3.87, "rough_electron_barriers_at_the_semiconductors_upper_and_lower_faces_from_the_field_in_its_middle_eV": [3.41, 3.79], "k_mesh": [6, 6, 1], "largest_force_eV_per_angstrom": 0.223, "relaxation_settled": true, "thickest_mixed_layer_angstrom": 0.0, "contact_atoms": 28, "contact_atoms_over_3.6_angstrom_from_the_semiconductors": 18, "structure_from_the_learned_potential": {"lattice_angstrom": [[2.555, 5.11, 0.0], [-5.11, 2.555, 0.0], [0.928, -1.339, 28.986]], "species": ["Ir", "Nb", "Ir", "Nb", "Ir", "Nb", "Nb", "Ir", "B", "B", "N", "N", "N", "N", "N", "B", "B", "B", "B", "B", "N", "N", "N", "N", "N", "B", "B", "B", "B", "B", "N", "N", "N", "N", "N", "B", "B", "B", "B", "B", "N", "N", "N", "N", "N", "B", "B", "B", "B", "B", "N", "N", "N", "N", "N", "B", "B", "B", "B", "B", "N", "N", "N", "N", "N", "B", "B", "B", "B", "B", "N", "N", "N", "N", "N", "B", "B", "B", "B", "B", "N", "N", "N", "N", "N", "B", "B", "B", "Nb", "Nb", "Ir", "Ir", "Nb", "Ir", "Ir", "Nb", "Ir", "Ir", "Nb", "Nb", "Ir", "Ir", "Nb", "Nb", "Ir", "Ir", "Nb", "Nb"], "cartesian_positions_angstrom": [[-0.462, 5.959, -10.58], [-1.474, 3.494, -10.459], [1.03, 2.182, -10.421], [1.69, 4.685, -10.006], [-3.603, 2.598, -8.812], [-0.237, 2.445, -8.033], [-2.527, 5.084, -8.035], [-0.005, 5.206, -7.971], [-5.01, 2.547, -7.157], [-2.663, 2.591, -7.026], [0.001, 3.807, -6.375], [-2.552, 6.412, -6.334], [-0.016, 1.21, -6.293], [-2.534, 1.334, -6.267], [-2.551, 3.833, -6.262], [1.264, 3.828, -5.471], [-1.254, 3.849, -5.436], [-1.287, 6.379, -5.404], [-3.843, 3.851, -5.397], [-1.266, 1.264, -5.393], [1.269, 2.565, -4.52], [-1.274, 5.113, -4.512], [1.267, 5.098, -4.51], [-1.261, 2.561, -4.506], [-3.834, 2.558, -4.498], [0.002, 5.107, -3.609], [-2.55, 2.556, -3.607], [-2.558, 5.112, -3.614], [-0.005, -0.004, -3.607], [0.003, 2.56, -3.608], [0.0, 6.387, -2.71], [-2.555, 3.832, -2.71], [-2.555, 6.387, -2.71], [0.0, 1.278, -2.71], [0.0, 3.832, -2.71], [1.278, 3.832, -1.807], [-1.278, 1.278, -1.807], [-1.278, 3.832, -1.807], [-1.278, 6.387, -1.807], [-3.832, 3.832, -1.807], [1.278, 5.11, -0.903], [-1.278, 2.555, -0.903], [-1.278, 5.11, -0.903], [-3.832, 2.555, -0.903], [-3.832, 5.11, -0.903], [-2.555, 5.11, 0.0], [0.0, 0.0, 0.0], [0.0, 2.555, 0.0], [0.0, 5.11, 0.0], [-2.555, 2.555, 0.0], [-2.555, 6.387, 0.903], [0.0, 1.278, 0.903], [0.0, 3.832, 0.903], [0.0, 6.387, 0.903], [-2.555, 3.832, 0.903], [-1.278, 3.832, 1.807], [-1.278, 6.387, 1.807], [-3.832, 3.832, 1.807], [1.278, 3.832, 1.807], [-1.278, 1.278, 1.807], [-1.278, 5.11, 2.71], [-3.832, 2.555, 2.71], [-3.832, 5.11, 2.71], [1.278, 5.11, 2.71], [-1.278, 2.555, 2.71], [0.003, 2.558, 3.603], [-0.002, 5.11, 3.601], [-2.557, 2.556, 3.612], [-2.556, 5.113, 3.609], [0.005, -0.006, 3.608], [-0.0, 3.837, 4.496], [0.0, 1.275, 4.5], [-0.007, 6.381, 4.511], [-2.556, 3.848, 4.512], [-2.554, 6.379, 4.524], [-1.269, 1.239, 5.37], [-1.278, 3.878, 5.396], [-3.824, 3.831, 5.43], [1.292, 3.843, 5.43], [-1.309, 6.372, 5.457], [1.181, 2.561, 6.288], [-1.31, 2.576, 6.291], [1.284, 5.123, 6.306], [-3.808, 2.566, 6.311], [-1.214, 5.074, 6.353], [-0.051, 2.552, 7.022], [-2.578, 2.414, 7.078], [0.052, 5.282, 7.098], [-2.559, 7.621, 8.156], [-1.485, 4.186, 8.583], [1.167, 2.781, 8.584], [-2.563, 1.417, 8.83], [-0.582, 1.921, 10.539], [-3.21, 3.404, 10.55], [0.449, 4.513, 10.589], [-2.052, 6.008, 10.618], [-2.595, 1.435, 12.524], [1.175, 2.675, 12.612], [-1.357, 3.984, 12.573], [-0.077, 0.106, 12.617], [0.527, 4.581, 14.578], [-3.261, 3.356, 14.571], [-0.787, 1.982, 14.598], [-1.958, 5.958, 14.549], [1.195, 2.674, 16.52], [-2.582, 1.467, 16.61], [-0.027, 0.071, 16.606], [-1.397, 4.083, 16.553]]}, "structure_relaxed_in_r2scan": {"lattice_angstrom": [[2.555, 5.11, 0.0], [-5.11, 2.555, 0.0], [0.901, -1.333, 28.99]], "species": ["Ir", "Nb", "Ir", "Nb", "Ir", "Nb", "Nb", "Ir", "B", "B", "N", "N", "N", "N", "N", "B", "B", "B", "B", "B", "N", "N", "N", "N", "N", "B", "B", "B", "B", "B", "N", "N", "N", "N", "N", "B", "B", "B", "B", "B", "N", "N", "N", "N", "N", "B", "B", "B", "B", "B", "N", "N", "N", "N", "N", "B", "B", "B", "B", "B", "N", "N", "N", "N", "N", "B", "B", "B", "B", "B", "N", "N", "N", "N", "N", "B", "B", "B", "B", "B", "N", "N", "N", "N", "N", "B", "B", "B", "Nb", "Nb", "Ir", "Ir", "Nb", "Ir", "Ir", "Nb", "Ir", "Ir", "Nb", "Nb", "Ir", "Ir", "Nb", "Nb", "Ir", "Ir", "Nb", "Nb"], "cartesian_positions_angstrom": [[-0.463, 5.97, -10.565], [-1.384, 3.523, -10.406], [1.007, 2.144, -10.455], [1.694, 4.677, -10.006], [-3.558, 2.647, -8.827], [-0.105, 2.433, -8.012], [-2.492, 5.165, -8.013], [0.055, 5.162, -7.961], [-5.103, 2.541, -7.177], [-2.703, 2.596, -7.014], [0.011, 3.798, -6.365], [-2.561, 6.425, -6.315], [-0.015, 1.205, -6.294], [-2.54, 1.346, -6.285], [-2.547, 3.837, -6.286], [1.262, 3.828, -5.451], [-1.254, 3.844, -5.444], [-1.289, 6.375, -5.405], [-3.848, 3.844, -5.403], [-1.271, 1.275, -5.401], [1.268, 2.557, -4.518], [-1.273, 5.109, -4.519], [1.266, 5.109, -4.51], [-1.262, 2.561, -4.514], [-3.831, 2.552, -4.501], [0.001, 5.108, -3.613], [-2.549, 2.557, -3.612], [-2.556, 5.109, -3.619], [-0.005, -0.003, -3.611], [-0.004, 2.558, -3.611], [0.0, 6.387, -2.71], [-2.555, 3.832, -2.71], [-2.555, 6.387, -2.71], [0.0, 1.278, -2.71], [0.0, 3.832, -2.71], [1.278, 3.832, -1.807], [-1.278, 1.278, -1.807], [-1.278, 3.832, -1.807], [-1.278, 6.387, -1.807], [-3.832, 3.832, -1.807], [1.278, 5.11, -0.903], [-1.278, 2.555, -0.903], [-1.278, 5.11, -0.903], [-3.832, 2.555, -0.903], [-3.832, 5.11, -0.903], [-2.555, 5.11, 0.0], [0.0, 0.0, 0.0], [0.0, 2.555, 0.0], [0.0, 5.11, 0.0], [-2.555, 2.555, 0.0], [-2.555, 6.387, 0.903], [0.0, 1.278, 0.903], [0.0, 3.832, 0.903], [0.0, 6.387, 0.903], [-2.555, 3.832, 0.903], [-1.278, 3.832, 1.807], [-1.278, 6.387, 1.807], [-3.832, 3.832, 1.807], [1.278, 3.832, 1.807], [-1.278, 1.278, 1.807], [-1.278, 5.11, 2.71], [-3.832, 2.555, 2.71], [-3.832, 5.11, 2.71], [1.278, 5.11, 2.71], [-1.278, 2.555, 2.71], [0.002, 2.554, 3.604], [-0.003, 5.103, 3.607], [-2.557, 2.552, 3.614], [-2.557, 5.111, 3.61], [0.005, -0.008, 3.612], [-0.002, 3.828, 4.505], [-0.0, 1.271, 4.509], [-0.003, 6.379, 4.518], [-2.552, 3.845, 4.515], [-2.558, 6.376, 4.53], [-1.265, 1.246, 5.38], [-1.28, 3.867, 5.404], [-3.825, 3.83, 5.44], [1.286, 3.834, 5.437], [-1.31, 6.374, 5.458], [1.186, 2.56, 6.295], [-1.309, 2.564, 6.3], [1.278, 5.121, 6.311], [-3.809, 2.564, 6.323], [-1.218, 5.07, 6.359], [-0.042, 2.561, 7.039], [-2.59, 2.408, 7.086], [0.054, 5.278, 7.091], [-2.589, 7.627, 8.125], [-1.544, 4.253, 8.536], [1.118, 2.758, 8.644], [-2.588, 1.419, 8.848], [-0.576, 1.888, 10.509], [-3.2, 3.374, 10.601], [0.47, 4.511, 10.599], [-2.06, 5.996, 10.637], [-2.607, 1.428, 12.523], [1.174, 2.663, 12.638], [-1.317, 3.946, 12.597], [-0.152, 0.137, 12.6], [0.53, 4.572, 14.599], [-3.252, 3.369, 14.558], [-0.814, 1.968, 14.646], [-1.916, 5.992, 14.506], [1.173, 2.684, 16.485], [-2.569, 1.439, 16.648], [0.0, 0.04, 16.619], [-1.478, 4.115, 16.582]]}}], "notes_on_the_results": {"notes": ["the search could add or remove atoms at the chemical potentials given, as if from a reservoir, and the interface energy includes what that gained; had the two crystals been their only source, with pure elements left over, the same cells would give 4.25 J/m², or less if those elements reacted in turn"]}, "run_times": ["structure search with the learned potential PET-MAD, 2 runs (108 to 119 atoms): 800 to 1,071 s each on 16 vCPUs (AMD EPYC).", "r²SCAN relaxation in our DFT code, 2 runs (108 to 119 atoms): 144 to 162 s each on 16 vCPUs (Intel Xeon).", "r²SCAN single point in our DFT code (119 atoms): 451 s on 16 vCPUs (Intel Xeon).", "r²SCAN single point in our DFT code (108 atoms): 130 s on 16 vCPUs (Intel Xeon)."]}